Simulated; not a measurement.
{"film": "amorphous In–Zn oxide (In:Zn = 5:1)", "defect": "one N in place of an O", "series": "N atoms in place of O in amorphous In–Zn oxide (In:Zn = 5:1), from site to site", "method": "Plane-wave PAW DFT in our DFT code, at the one k-point (¼, ¼, ¼) and at the film's own fixed lattice. r²SCAN found the structures, with the middle of a smooth cutoff at 330 eV in the searches and then at 540 eV. HSE06, DD-PBE0 and HISS are single points at those structures, at 510 eV. DD-PBE0 has 1/ε∞ = 0.244 of exact exchange, by the film's calculated ε∞, and HISS is a double range-separated hybrid. An even number of electrons was relaxed without spin, and then tested for a lower magnetic state in r²SCAN, but not in the hybrids. \"HSE06, relaxed\" is no single point, but has each structure converged again in HSE06. At each charge DFT relaxed starting structures about the site. Where a first round of those gave a form of the wanted sort, with an even number of electrons, a learned potential proposed more. The lowest form of that sort was taken, which needn't be the lowest in the cell. Where hops were searched, it then settled, step by step, into any lower minimum that it reaches with its charge kept, either over less than 0.2 eV or, if that minimum is no hop away, by a way no higher than its lowest hop. The film wasn't annealed about it. At −1 it's the ion N³⁻ at the chosen O's site, or within 2.5 Å of it. At 0 that N has one hole, and at +1 it's bonded to a neighbouring O, wherever the two then lie. A lone N with two holes, or one that is bonded to several O, wasn't searched. A single hole counts as trapped if two atoms have at least 0.45 of its spin in r²SCAN, by Hirshfeld's moments. r²SCAN tends to spread a hole, and to distort the film too little about it. It may find none where a hybrid would, and the hybrids' single points may bind one too weakly. That, or a missed form, would make the correlation energy U too low. A formation energy has the Fermi level at the same method's conduction edge, counts N from ½N₂ and O from ½O₂ at rest, and has Kumagai and Oba's correction for a charge's images. A level (q/q′) is the Fermi level at which those charges' lowest forms tie. Unless they say otherwise, levels are counted from the same method's conduction edge in the perfect cell, with its atoms at rest, so a positive one is in the band. The valence edge is that cell's highest filled level, and a level under it means that the holes would rather be in the band. Two charges' forms may lie at different places, and what is calculated from both then includes the energy of that move. The edges are from a 2×2×2 mesh through Γ. Electrons that spread over more than a quarter of the atoms are the band's, and give no value. Atoms' charges and spins, lengths and harmonic wavenumbers are r²SCAN's, the last with all but the defect's own atoms held. A free energy adds the ideal gases, those atoms' modes and an O₂'s spin states, less the chosen O's three modes for each O of the film that those atoms include or replace, and no other change in the film's vibrations or edges. To see whether the glass itself had relaxed, each of r²SCAN's forms was undone and relaxed, which can miss a gain. A form one hop away wasn't, and may include one. It's the end of a hop that was recorded, and others may end lower. In, Ga and Zn count as bonded to O, F or N within 2.65, 2.35 and 2.5 Å, and to Cl within 0.35 more. Two anions are bonded within 2.1 Å, or 2.3 with Cl. A metal's count of O leaves out an added O₂. Its bond to O is broken or made if it passes that length by 0.15 Å on both sides. Coordinates are in Å from the middle of the defect's anions, or from the O that has most of a lone hole, as are a form's distances to the chosen site and to other forms. The film's change leaves out any atom that is added or taken out, with its bonds.", "film's_making": "The film is modelled by 7 cubic, periodic and stoichiometric cells of 174 atoms, with no surface and no hydrogen of their own. A learned potential cooled each from a melt, at 30 K/ps from 1,900 to 700 K, at no pressure. Most compositions were cooled more slowly, but those like this one then tend to crystallise. 1 more of this film's cells was dropped for beginning to crystallise. r²SCAN relaxed the cells to zero pressure, though a cube keeps a shear stress of about 1 GPa, and aged them: it put a vacancy (neutral, and +2) or a proton at each O, or a hydride beside each metal atom, relaxed, undid that and relaxed again, and kept any form that was over 0.04 eV lower with no O–O or metal–metal bond. A wider search can still find lower ones. A sputtered or ALD film isn't made so, and its structure may differ.", "known_errors": "At 30 sites of ten such defects in three compositions, r²SCAN's search was repeated with up to twice the starts and other random shakes. Of their 55 forms, 51 kept their energy within 0.05 eV. The other four differed by 0.3 to 0.5 eV (20 to 35% of r²SCAN's mean gap), two each way, so a search can miss a lower form. In cells four times as large, relaxed again in r²SCAN at the lower cutoff and with no new search, 55 formation energies moved by 0.13 eV, and 39 levels by 0.12 (root mean squares; both about 9% of that gap). Those of charged added O, of two holes and of two trapped electrons moved by up to 0.5. At the same structures, 16 r²SCAN levels differed in VASP by 0.04 eV, and 47 formation energies by 0.08 (root mean squares; 3 and 6% of that gap). From each method's conduction edge, 27 two-electron levels of added O, and of N, F or Cl in an O's place, lay on average 0.60 eV higher in r²SCAN than in the RPA with G₀W₀'s edge, and 0.42 higher in HSE06 (20 and 14% of G₀W₀'s gap). DD-PBE0's and HISS's differed from the RPA's by 2 and 4% of it (root mean squares).", "lab_check": "No energy or level of this defect in an amorphous film was compared with a measurement, so those and their trends with composition are unchecked. In crystals, the enthalpies of making Zn₃N₂, GaN and InN from their metals' oxides and N₂, with O₂ given off, were compared with measured ones, at 298 K and with r²SCAN's harmonic modes. HSE06's were 8% too low (0.39 eV for each N; a root mean square), which misses our bar of 0.2 eV, DD-PBE0's 8%, r²SCAN's 6% and HISS's 3%. HSE06's changes between metals were off by 22% of the measured changes, within our bar of 50%. In crystalline ZnO, the (0/−1) level's depth under the conduction edge was compared with a measured optical threshold. HSE06's was 45% too shallow (0.95 eV), which misses our bar of 0.3 eV, r²SCAN's 72%, DD-PBE0's 30% and HISS's 27%, though a threshold can overstate a level's depth. There HSE06 puts most of the neutral form's hole on N, as is observed. The level's change between oxides is unchecked. HSE06's gap of amorphous InGaZnO₄ is 21% under measured ones, and DD-PBE0's and HISS's are 8 to 9% over.", "cell": {"atoms": "In60 Zn12 O102", "side_Å": 13.24, "film's_density_g/cm³": 6.63}, "site": "cell 3, site 139 (In3Zn), an O that was chosen at random, apart from its cell's others", "that_O_in_the_perfect_film": {"its_metals_(and_how_many_O_each_has)": "Zn at 2.07 Å (4 O), In at 2.16 Å (5 O), In at 2.19 Å (6 O), In at 2.33 Å (6 O)", "Bader_charge_e": -1.31, "electron's_potential_energy_over_the_mean_at_O_eV": -0.2, "atoms_within_3.5_Å_of_it_xyz": "O 0.00 0.00 0.00; Zn -1.53 1.19 0.74; In 0.45 -1.40 1.59; In -1.17 -1.49 -1.10; In 1.06 0.76 -1.94; O 2.68 0.92 -0.38; O -0.11 2.58 1.31; O -0.82 -0.20 -2.77; O -0.71 -2.80 0.48; In 1.96 1.67 1.50; O -2.91 -0.31 -0.88; O 1.93 -0.18 2.46; O -0.34 2.30 -2.14; O 1.94 -2.47 0.54; O -2.45 0.19 2.07; In 3.14 -1.27 -0.71"}, "cell's_gap_eV": {"r²SCAN": 0.94, "HSE06": 1.91, "DD-PBE0": 2.54, "HISS": 2.8, "HSE06, relaxed": 2.0}, "calculated_static_permittivity_in_the_correction": 15.4, "charges": [{"charge": "+1", "starting_structures": "42, of which 2 shared their charge with a band, or had no bond to hold it", "it_is": "N bonded to an O", "bonds": ["O–N at 1.501 Å"], "its_anions": [{"atom": "O", "its_metals_(and_how_many_O_each_has)": "In at 2.11 Å (5 O), In at 2.55 Å (6 O), In at 2.59 Å (5 O)", "Bader_charge_e": -0.86}, {"atom": "N", "its_metals_(and_how_many_O_each_has)": "Zn at 2.00 Å (3 O), In at 2.15 Å (4 O), In at 2.21 Å (5 O)", "Bader_charge_e": -0.91}], "from_the_chosen_site_Å": 0.89, "film's_change": {"furthest_move": "O by 2.38 Å", "move_over_0.5_Å": "5 O, 2 In and 2 Zn", "bonds_broken": "6 In–O and 1 Zn–O", "bonds_made": "5 In–O"}, "atoms_within_3.5_Å_xyz": "O 0.41 0.58 -0.25; N -0.41 -0.58 0.25; Zn -1.96 0.52 0.88; In 1.23 -0.07 -2.08; In 0.41 -2.04 1.60; In -1.26 -2.11 -1.09; In 2.40 0.68 1.34; O -1.08 2.20 1.49; O -0.76 -0.72 -2.75; O 2.88 -0.12 -0.59; In -0.90 2.79 -0.51; O -2.56 1.57 -0.87; O 2.07 -1.03 2.44; O -3.11 -1.16 -1.06", "its_own_atoms'_wavenumbers_cm⁻¹": [830, 547, 505, 455, 304, 234], "highest_filled_Kohn–Sham_level,_where_it's_over_the_valence_edge_and_lies_at_the_defect,_from_the_conduction_edge_eV": {"r²SCAN": -0.39, "HSE06": -1.3, "DD-PBE0": -1.93, "HISS": -2.14}, "formation_energy_eV": {"r²SCAN": 4.78, "HSE06": 4.89, "DD-PBE0": 5.18, "HISS": 5.62}, "of_which_the_images'_correction_in_r²SCAN_eV": 0.09, "to_add_for_a_free_energy_eV": {"against": "1 bar of N₂ and 0.2 bar of O₂"}}, {"charge": "0", "starting_structures": "9, of which 1 shared their charge with a band, or had no bond to hold it", "its_anions": [{"atom": "N", "its_metals_(and_how_many_O_each_has)": "Zn at 2.03 Å (3 O), In at 2.18 Å (4 O), In at 2.26 Å (5 O), In at 2.33 Å (5 O)", "Bader_charge_e": -1.24, "spin": 0.64}], "atoms_with_at_least_0.1_of_the_hole's_spin": [{"atom": "N", "its_metals_(and_how_many_O_each_has)": "Zn at 2.03 Å (3 O), In at 2.18 Å (4 O), In at 2.26 Å (5 O), In at 2.33 Å (5 O)", "Bader_charge_e": -1.24, "spin": 0.64, "is_the_defect's_own_atom": true}], "from_the_chosen_site_Å": 0.05, "film's_change": {"furthest_move": "In by 0.06 Å"}, "atoms_within_3.5_Å_xyz": "N 0.00 0.00 0.00; Zn -1.49 1.15 0.76; In 0.47 -1.43 1.58; In -1.16 -1.58 -1.14; In 1.04 0.70 -1.96; O 2.65 0.87 -0.36; O -0.09 2.57 1.35; O -0.84 -0.27 -2.80; O -0.72 -2.85 0.47; In 2.01 1.64 1.54; O -2.88 -0.37 -0.87; O -0.35 2.26 -2.17; O 1.98 -0.23 2.47; O -2.47 0.17 2.07; O 1.94 -2.54 0.55; In 3.13 -1.33 -0.70; O -2.47 2.38 -0.50", "formation_energy_eV": {"r²SCAN": 4.85, "HSE06": 4.95, "DD-PBE0": 4.96, "HISS": 5.09, "HSE06, relaxed": 4.94}}, {"charge": "−1", "starting_structures": "25", "it_is": "a nitride ion", "its_anions": [{"atom": "N", "its_metals_(and_how_many_O_each_has)": "Zn at 2.02 Å (3 O), In at 2.16 Å (4 O), In at 2.25 Å (5 O), In at 2.25 Å (5 O), In at 2.60 Å (5 O)", "Bader_charge_e": -1.58}], "from_the_chosen_site_Å": 0.15, "film's_change": {"furthest_move": "In by 0.26 Å"}, "atoms_within_3.5_Å_xyz": "N 0.00 0.00 0.00; Zn -1.61 1.03 0.65; In 0.39 -1.48 1.52; In -1.21 -1.54 -1.10; In 0.95 0.65 -1.93; In 1.65 1.48 1.35; O 2.71 0.84 -0.42; O -0.31 2.57 1.31; O -0.93 -0.32 -2.86; O -0.77 -2.94 0.43; O 1.93 -0.31 2.42; O -0.46 2.20 -2.23; O -3.01 -0.43 -0.94; O 1.88 -2.60 0.50; O -2.58 0.10 2.02; In 3.05 -1.33 -0.72", "its_own_atoms'_wavenumbers_cm⁻¹": [546, 487, 417], "highest_filled_Kohn–Sham_level,_where_it's_over_the_valence_edge_and_lies_at_the_defect,_from_the_conduction_edge_eV": {"r²SCAN": -0.66, "HSE06": -1.49, "DD-PBE0": -2.12, "HISS": -2.24, "HSE06, relaxed": -1.58}, "formation_energy_eV": {"r²SCAN": 4.41, "HSE06": 4.15, "DD-PBE0": 3.89, "HISS": 3.95, "HSE06, relaxed": 4.09}, "of_which_the_images'_correction_in_r²SCAN_eV": 0.09, "to_add_for_a_free_energy_eV": {"against": "1 bar of N₂ and 0.2 bar of O₂"}}], "between_the_charges'_forms_in_r²SCAN_Å": {"+1 and 0": 0.8, "+1 and −1": 0.8, "0 and −1": 0.1}, "levels_from_the_conduction_edge_eV": {"(+1/−1)": {"r²SCAN": -0.19, "HSE06": -0.37, "DD-PBE0": -0.64, "HISS": -0.84}, "(+1/0)": {"r²SCAN": 0.07, "HSE06": 0.06, "DD-PBE0": -0.22, "HISS": -0.53}, "(0/−1)": {"r²SCAN": -0.44, "HSE06": -0.79, "DD-PBE0": -1.07, "HISS": -1.15, "HSE06, relaxed": -0.86}}, "those_levels_over_the_valence_edge_eV": {"(+1/−1)": {"r²SCAN": 0.76, "HSE06": 1.54, "DD-PBE0": 1.9, "HISS": 1.96}, "(+1/0)": {"r²SCAN": 1.02, "HSE06": 1.97, "DD-PBE0": 2.32, "HISS": 2.28}, "(0/−1)": {"r²SCAN": 0.5, "HSE06": 1.11, "DD-PBE0": 1.47, "HISS": 1.65, "HSE06, relaxed": 1.14}}, "correlation_energy_U,_the_second_electron's_level_less_the_first's_eV": {"r²SCAN": -0.52, "HSE06": -0.85, "DD-PBE0": -0.85, "HISS": -0.62}, "stablest_of_these_charges_at_the_conduction_edge,_before_any_hop": {"r²SCAN": "−1", "HSE06": "−1", "DD-PBE0": "−1", "HISS": "−1"}, "those_methods_agree_on_it": true, "formation_energy_of_this_site's_bare_vacancy,_before_any_settling_elsewhere,_by_charge_eV": {"+2": {"r²SCAN": 1.79, "HSE06": 1.9, "DD-PBE0": 2.48, "HISS": 3.03, "HSE06, relaxed": 1.97}, "0": {"r²SCAN": 3.65, "HSE06": 3.64, "DD-PBE0": 3.68, "HISS": 4.42, "HSE06, relaxed": 3.59}}, "energy_of_filling_it_from_½N₂,_with_electrons_at_the_conduction_edge_eV": {"from charge 0 to −1": {"r²SCAN": 0.76, "HSE06": 0.51, "DD-PBE0": 0.21, "HISS": -0.47, "HSE06, relaxed": 0.49}, "from charge +2 to −1": {"r²SCAN": 2.62, "HSE06": 2.25, "DD-PBE0": 1.41, "HISS": 0.91, "HSE06, relaxed": 2.12}}, "repeats": [{"method": "r²SCAN in VASP 6.6.1, with its usual PAW potentials (In_d, Ga_d, Zn, O and N), at 600 eV and at the same k-point and structures. Where a filled level lies within 0.5 eV of the conduction edge, the lower of a singlet and a triplet is taken. A charged cell's PBEsol start warns of BRMIX, as it begins from neutral atoms. The gases, the alignment, the gap and the edge are VASP's own, the last two from a run at Γ alone.", "cell's_gap_eV": 0.94, "formation_energy_by_charge_eV": {"+1": 4.72, "−1": 4.4}, "level_(+1/−1)_from_the_conduction_edge_eV": -0.16}], "notes": ["At charge +1, relaxing in HSE06 led to another structure, with a move of 0.5 Å, so that has no value.", "At charge +1, the film doesn't go back once the defect is undone, but in r²SCAN stays 0.08 eV over where it began."], "note_on_the_runs": "A run of rough relaxations has up to four, with the time of all and the steps of the longest.", "run_times": ["rough r²SCAN relaxations of a search, in our DFT code, 37 runs (174 atoms): 83 to 2,119 s each on 4 vCPUs (AMD EPYC, Intel Xeon).", "relaxations with a learned potential, and not DFT, 2 runs (174 atoms): 7 to 8 s each on one shared H100.", "r²SCAN relaxation and single point, in our DFT code, 5 runs (174 atoms): 207 to 463 s each on 8 vCPUs (AMD EPYC, AMD EPYC 9755).", "single points in HSE06, DD-PBE0, HISS, with the search for lower states, in our DFT code, 4 runs (174 atoms): 41 to 139 s each on one H100.", "HSE06 relaxation and single point, in our DFT code, 4 runs (174 atoms): 23 to 57 s each on one H100.", "r²SCAN force constants by finite differences, in our DFT code, 3 runs (174 atoms): 288 to 588 s each on 8 vCPUs (AMD EPYC, Intel Xeon).", "the molecule N₂ in each method, with its modes, in our DFT code (2 atoms): 167 s on 8 vCPUs (AMD EPYC).", "the molecule O₂ in each method, in our DFT code (2 atoms): 76 s on one H200.", "rough r²SCAN relaxations of a search, in our DFT code (174 atoms): 53 s on 8 vCPUs (AMD EPYC).", "single points in r²SCAN, HSE06, DD-PBE0, HISS, with the search for lower states, in our DFT code (174 atoms): 148 s on one H100.", "single points in HSE06, with the search for lower states, in our DFT code (174 atoms): 44 s on one H100."]}